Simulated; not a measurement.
{"formula": "Sr3In2P4", "space_group": "Pnnm", "property": "point defect", "of": {"defect": "Sr on In's site"}, "method": {"name": "r²SCAN+rVV10 supercell at one k-point, searched from several starting structures in PBEsol, corrected for its size, and set against HSE06's band edges", "program": "VASP 6.6.1, with our DFT code for the band edges and the permittivity, and pydefect 0.10.1 for the correction"}, "notes": ["Charges from +1 to −1 were calculated, in a supercell of 72 atoms whose images lie 11.0 Å apart. There, at one mean-value k-point, away from Γ, VASP relaxed eight defect structures with PBEsol, and then, with r²SCAN+rVV10, the best at each charge that the defect held. A relaxation stops, often at its first step in the second functional, once it is predicted to gain under 4 meV more in the first or 8 meV in the second, and that gain is counted. One that runs out of steps may have up to 50 meV left. The size correction (after Kumagai and Oba) uses a static permittivity of 14.8 to 17.5 by axis.", "Only the nearest neighbours are listed, so longer bonds may be left out."], "caution": "Some of these results are doubtful; see the notes after them.", "structure": {"cell": {"a": 6.849, "b": 16.289, "c": 4.297}, "sites": [["Sr", "2a", 0, 0, 0], ["Sr", "4g", 0.2883, 0.1985, 0], ["In", "4g", 0.1341, 0.4146, 0], ["P", "4g", 0.2388, 0.5676, 0], ["P", "4g", 0.2453, 0.8339, 0]], "relaxed_in": "r²SCAN+rVV10", "starting_structure": "a calculated one from the Materials Project"}, "values": {"host_band_gap_eV": 1.33, "stable_charges": [0, -1], "transition_levels": [{"charges": "0/-1", "above_valence_band_eV": 0.02, "below_conduction_band_eV": 1.31, "kind": "shallow acceptor"}], "formation_energy_with_fermi_level_at_valence_band_top_eV": {"0": 2.01, "-1": 2.03}, "formation_energy_with_fermi_level_in_mid_gap_eV": 1.37, "growth_for_these_energies": {"favours_the_defect": "most", "chemical_potentials_from_elements_at_0_K_eV": {"Sr": -2.01, "In": -0.51}, "in_equilibrium_with": ["solid Sr₅In₂P₆ (structure by analogy)", "solid Sr₃InP₃ from the Materials Project"]}, "opposite_growth": {"chemical_potentials_from_elements_at_0_K_eV": {"Sr": -2.4, "In": -0.49}, "in_equilibrium_with": ["solid SrIn₂P₂ from the Materials Project", "solid SrP₃ from the Materials Project"], "adds_to_formation_energy_eV": 0.41}}, "ground_state": {"method": "r²SCAN+rVV10", "program": "our DFT code", "energy_above_hull_meV_per_atom": 0, "magnetic_order": "none"}, "notes_on_the_results": {"notes": ["Aligned by the mean electrostatic potential, HSE06's valence-band top lies 0.27 eV below r²SCAN+rVV10's, and its conduction-band bottom 0.09 eV above r²SCAN+rVV10's, whose gap is 0.97 eV with the supercell's settings. Unless it is said below, a deep level stays put while those edges move, so its depth changes by that edge's shift.", "The level (0/−1) is shallow: no deeper state of its hole was found by a search that began in PBEsol, and a hydrogen-like model with a calculated band mass of 0.38 free-electron masses binds it by roughly 0.021 eV.", "At a charge of −1, it has 4 P at 2.85 to 2.90 Å and 1 In at 3.32 Å, where In had 4 P at 2.57 to 2.65 Å and 1 In at 3.33 Å.", "With the Fermi level at the valence-band top, the formation energy is 2.50 eV at a charge of +1. By these runs that charge is never stable, and in a larger cell the defect may not keep it.", "The remaining notes are on the crystal's structure and ground state.", "Learned potentials relaxed some other structures of this formula and put them higher, and DFT didn't calculate them, so one may still be lower.", "At its size, the gap in r²SCAN+rVV10 is typically 20 to 40% too narrow, by our tests, and can be under half the real one."], "on_the_method": {"known_error": "This sort of defect wasn't checked systematically, but donors' levels deeper than 0.1 eV were 0.4 eV from measured ones on average, and anion vacancies' 0.6 eV; formation energies were 0.5 eV off for Schottky and Frenkel pairs, nearly all in halides, and a like calculation of neutral oxygen vacancies was 0.8 eV off."}}, "run_times": {"this_property": ["Our DFT code, r²SCAN single point, 2 runs (18 atoms): 14 s (24 k-points) and 25 s (84 k-points) on 4 vCPUs (AMD EPYC).", "Our DFT code, r²SCAN single point with band energies (18 atoms, 24 k-points, bands at 44 k-points): 10 s on 16 vCPUs (AMD EPYC).", "Our DFT code, r²SCAN single point with band energies (18 atoms, 24 k-points, bands at 4 k-points): 10 s on 4 vCPUs (AMD EPYC).", "Our DFT code, HSE06 single point (18 atoms, 30 k-points): 86 s on 32 vCPUs (AMD EPYC).", "Our DFT code, r²SCAN single point with band energies (18 atoms, 64 k-points, bands at 4 k-points): 21 s on 4 vCPUs (AMD EPYC).", "Our DFT code, r²SCAN DFPT Γ-point phonons, permittivity and Born charges with their ground state (18 atoms, 48 k-points, 234-point k-mesh for the density and further k-points of its own for the field's response): 3.0 min on 16 vCPUs (AMD EPYC).", "pydefect, finite-size charge corrections, 10 runs: 2 to 3 s each on 4 vCPUs (AMD EPYC), summing to 23 s.", "Its runs, timed or not, include those on the perfect crystal, and any on an element, but not those behind its hull of competing phases."]}}